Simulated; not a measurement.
{"material": "amorphous SiO₂/largely crystalline HfO₂ with an oxide layer of Hg, at 10.9×10¹⁴ cations/cm²", "family": "thinner and thicker dipole layers between amorphous silica and largely crystalline hafnia", "design": {"dopant": "Hg", "codopant": null, "share": 50, "cations": 12}, "added_cations_1e14_per_cm2": {"Hg": 10.88}, "method": "Learned potentials made this structure. NEP89 quenched the two films, and PET-MAD relaxed them, and then, with every mass set to 25 u, melted the middle of the stack at 5000 K, held it at 3200 K for 4.5 ps, cooled it to 1400 K in 9 ps and then to 100 K, and relaxed it. r²SCAN at 500 eV (PAW, Γ point, dipole correction) then relaxed it for up to 12 steps, towards 0.12 eV/Å. Atoms tagged 0 stayed where the potentials put them, and those tagged 2 moved as one body. The undoped stacks' and crystalline oxides' values were calculated beforehand in the DFT code, with the same PAW files. A threshold shift is the vacuum step of a blank, which is the same stack with a layer of HfO₂, less this stack's. The blank's layer has as many cations as this one. What HSE06 adds to the blank is taken from a blank with eight. No cell was tested for whether bonds still join the silica to the hafnia.", "check_against_measurements": "At this dose the method failed its check. With La, Al and Y, mean shifts from the blank were 0.37 V off, where predicting no shift gives 0.29, though the three came out in the measured order. From the stack with no layer, which wasn't the check's zero, they were 0.20 V off. The measured values were interpolated or scaled from other doses, and the other elements and quantities are unchecked at this one. No measured shift was compared for Hg.", "limits": "There is no silicon channel, gate metal or fixed charge, and the layer was put at the interface by hand. The potentials have no explicit long-range electrostatics. PET-MAD's energies favour large dipoles more than r²SCAN's do, so it probably exaggerates differences between layers. The slab's free faces can set its gap. The melt's height is fixed by an assumed volume for each oxide, which the added thickness mostly repeats.", "note": "This is one small glass. Its step scatters from glass to glass by 0.6 to 1.2 V, depending on the layer, so only the mean of many is a prediction. A state's shares are as the DFT code divides it among the atoms, and another division would give other shares.", "zero_of_the_shifts": "The blank only adds HfO₂ to HfO₂, which should shift nothing, yet its vacuum step lies 0.41 ± 0.05 V from that of the stack with no layer, for an unknown cause. So the zero of these shifts is unsure by about that much, and those from the blank were mostly more negative than the measured ones.", "r2SCAN": {"vacuum_step_hafnia_less_silica_eV": -1.588, "slab_gap_eV": 1.238, "highest_filled_state_shares": {"Si": 0.03, "O": 0.89, "Hf": 0.0, "Hg": 0.08}, "lowest_empty_state_shares": {"Si": 0.01, "O": 0.45, "Hf": 0.03, "Hg": 0.51}, "threshold_shift_V": -0.234, "largest_force_left_eV_per_angstrom": 0.594, "dopants": {"Hg": {"effective_coordination_number": 2.52, "oxygen_bond_angstrom": 2.081, "share_of_its_oxygens_on_Si": 0.5, "share_of_its_oxygens_on_Hf": 0.55}}, "Si_O_Si_bridges": 42, "oxygens_on_one_Si": 12, "O_O_bonds": 0}, "structure_from_the_learned_potentials": {"cell_angstrom": [10.5, 10.5, 30.0], "elements": "Si Si Si O O O O O Si O O O O O O O O O Si O Si O O O Si O O O O O Si O Si O O Si Si O Si Si Si O O O Si O O O Si O O Si O Si Si O O O O O O O O Si O O O Si Si O Si Si Hf O O Hf Hf O Hf O O O O O O Hf O Hf O Hf Hf O O Hf Hf O O O O Hf O O Hf O O O O Hf Hf Hf O Hf O O O O O Hf O O O O O Hf O Hf Hf O Hf O O O Hf O Hf O O O O O Hf O O O Hg Hg Hg Hg O Hg O O Hg Hg Hg O O O Hg Hg O Hg O O O O Hg O", "tags": "101000110010010110110100101010110101100011110110011011010001100101011000122122212221121222221212122211121121112211112121112121221111222221211121111111111111111111111111", "positions_angstrom": [[4.901, 8.111, 11.462], [5.356, 6.507, 5.746], [5.542, 1.61, 9.074], [4.18, 5.397, 5.585], [1.628, 4.806, 5.513], [1.114, 8.47, 7.68], [4.962, 2.596, 10.212], [5.161, 3.97, 12.382], [8.049, 5.33, 5.958], [6.78, 2.412, 8.411], [9.753, 1.862, 12.791], [6.089, 2.103, 5.894], [2.906, 4.525, 7.809], [0.958, 1.579, 14.617], [0.042, 10.028, 5.881], [8.184, 3.37, 11.421], [6.526, 4.84, 10.181], [6.75, 5.894, 5.153], [2.962, 5.58, 9.036], [5.793, 9.413, 11.891], [1.043, 8.726, 6.088], [5.21, 7.964, 9.819], [2.514, 9.02, 5.528], [9.442, 9.755, 8.214], [0.552, 0.989, 9.474], [4.476, 9.098, 7.432], [2.142, 7.621, 14.203], [7.927, 3.803, 6.466], [8.911, 0.659, 14.965], [8.487, 1.21, 6.663], [8.034, 4.866, 10.809], [0.726, 9.845, 9.819], [0.017, 8.71, 8.838], [3.345, 8.502, 11.811], [3.513, 2.834, 5.872], [9.86, 1.87, 14.403], [8.798, 1.9, 11.495], [0.571, 7.324, 5.427], [4.574, 1.642, 6.245], [4.758, 7.742, 8.266], [1.671, 0.114, 14.609], [9.683, 1.526, 10.194], [6.127, 0.218, 9.649], [0.916, 9.721, 15.722], [0.358, 5.767, 5.866], [1.866, 1.681, 10.091], [1.028, 7.412, 11.891], [5.62, 6.753, 7.329], [9.351, 6.058, 8.392], [1.597, 5.728, 9.899], [8.96, 4.968, 9.478], [4.083, 9.208, 5.851], [4.011, 5.002, 10.109], [1.238, 5.832, 11.491], [9.804, 0.37, 7.085], [9.785, 7.366, 9.27], [4.896, 7.964, 5.127], [0.142, 5.61, 7.487], [4.504, 1.344, 7.85], [8.124, 9.103, 10.691], [5.243, 6.828, 12.346], [0.369, 1.413, 7.79], [4.37, 0.25, 5.427], [5.214, 4.128, 10.765], [9.456, 5.36, 5.131], [2.38, 5.024, 12.384], [3.315, 7.041, 8.432], [2.043, 8.395, 12.76], [6.91, 10.141, 10.964], [8.207, 6.273, 7.278], [3.06, 4.377, 6.186], [7.349, 2.369, 6.875], [9.888, 7.326, 19.107], [9.895, 5.185, 24.817], [6.398, 7.992, 24.872], [9.872, 2.18, 19.474], [1.148, 9.143, 24.441], [9.897, 10.435, 24.818], [8.146, 3.892, 24.446], [6.453, 6.393, 21.275], [1.147, 7.673, 23.051], [1.145, 5.149, 22.859], [2.896, 5.185, 24.813], [9.475, 3.294, 15.048], [9.781, 7.985, 17.257], [2.897, 1.31, 23.343], [6.207, 9.23, 20.196], [8.149, 9.142, 24.446], [6.394, 2.742, 24.873], [6.396, 1.306, 23.348], [1.146, 3.893, 24.441], [8.144, 2.422, 23.059], [0.894, 3.39, 20.062], [2.898, 6.559, 23.343], [7.977, 10.236, 20.719], [4.655, 10.398, 22.86], [3.935, 9.461, 18.666], [2.898, 7.995, 24.868], [4.652, 5.15, 22.861], [4.647, 3.893, 24.443], [2.864, 1.176, 21.21], [3.236, 4.07, 20.521], [1.312, 10.276, 20.76], [8.147, 7.672, 23.057], [7.117, 3.45, 16.949], [8.634, 5.654, 18.656], [8.146, 5.146, 22.863], [4.635, 10.46, 20.612], [8.774, 4.411, 16.722], [2.74, 7.784, 19.253], [4.649, 7.674, 23.055], [9.894, 1.307, 23.346], [2.941, 3.164, 17.6], [9.61, 7.76, 14.29], [0.872, 8.704, 19.639], [9.917, 6.096, 21.099], [8.146, 10.397, 22.863], [2.697, 2.472, 19.428], [6.396, 5.183, 24.82], [8.702, 3.298, 20.544], [1.201, 1.025, 19.176], [6.191, 4.285, 19.902], [1.145, 10.398, 22.859], [0.8, 7.744, 15.903], [9.9, 7.995, 24.869], [4.763, 5.437, 20.604], [4.65, 9.143, 24.444], [1.144, 2.422, 23.052], [1.324, 5.172, 20.771], [6.386, 0.964, 21.278], [9.896, 0.736, 21.166], [8.71, 8.501, 20.155], [6.398, 6.557, 23.347], [4.647, 2.424, 23.053], [9.896, 6.558, 23.344], [6.397, 10.433, 24.822], [2.898, 10.436, 24.811], [3.248, 0.301, 14.976], [2.895, 2.745, 24.867], [4.527, 1.514, 19.262], [7.965, 5.09, 20.55], [8.394, 0.699, 18.94], [9.897, 2.745, 24.87], [6.111, 7.859, 16.443], [9.698, 5.273, 13.697], [1.612, 4.374, 16.746], [8.712, 0.538, 16.93], [7.868, 7.859, 15.412], [8.059, 5.948, 11.998], [2.088, 3.165, 11.406], [7.857, 5.43, 15.116], [1.215, 6.22, 19.101], [6.299, 8.342, 18.376], [3.922, 5.974, 13.909], [6.558, 4.789, 13.648], [1.494, 9.888, 13.127], [9.845, 3.023, 17.708], [2.874, 6.51, 21.186], [5.917, 2.54, 18.208], [8.889, 8.321, 12.395], [7.54, 0.921, 11.745], [4.29, 6.167, 16.537], [3.051, 9.143, 20.895], [2.304, 7.7, 17.217], [10.442, 4.93, 11.748], [4.352, 6.509, 18.936], [3.611, 10.16, 16.82], [0.175, 5.63, 16.064]]}, "structure_after_r2SCAN": {"cell_angstrom": [10.5, 10.5, 30.0], "elements": "Si Si Si O O O O O Si O O O O O O O O O Si O Si O O O Si O O O O O Si O Si O O Si Si O Si Si Si O O O Si O O O Si O O Si O Si Si O O O O O O O O Si O O O Si Si O Si Si Hf O O Hf Hf O Hf O O O O O O Hf O Hf O Hf Hf O O Hf Hf O O O O Hf O O Hf O O O O Hf Hf Hf O Hf O O O O O Hf O O O O O Hf O Hf Hf O Hf O O O Hf O Hf O O O O O Hf O O O Hg Hg Hg Hg O Hg O O Hg Hg Hg O O O Hg Hg O Hg O O O O Hg O", "tags": "101000110010010110110100101010110101100011110110011011010001100101011000122122212221121222221212122211121121112211112121112121221111222221211121111111111111111111111111", "positions_angstrom": [[4.945, 8.141, 11.419], [5.356, 6.507, 5.746], [5.546, 1.597, 9.048], [4.18, 5.397, 5.585], [1.628, 4.806, 5.513], [1.114, 8.47, 7.68], [4.932, 2.566, 10.2], [5.051, 3.969, 12.363], [8.049, 5.33, 5.958], [6.78, 2.412, 8.411], [9.895, 1.557, 12.635], [6.089, 2.103, 5.894], [2.906, 4.525, 7.809], [0.842, 1.194, 14.693], [0.042, 10.028, 5.881], [8.244, 3.262, 11.467], [6.575, 4.736, 10.262], [6.75, 5.894, 5.153], [2.98, 5.576, 9.012], [5.662, 9.529, 11.856], [1.043, 8.726, 6.088], [5.24, 7.948, 9.808], [2.514, 9.02, 5.528], [9.442, 9.755, 8.214], [0.566, 0.939, 9.421], [4.476, 9.098, 7.432], [2.219, 7.298, 14.032], [7.927, 3.803, 6.466], [8.858, 0.166, 14.66], [8.487, 1.21, 6.663], [8.113, 4.784, 10.869], [0.721, 9.811, 9.838], [0.017, 8.71, 8.838], [3.328, 8.264, 11.717], [3.513, 2.834, 5.872], [9.79, 1.441, 14.242], [8.848, 1.784, 11.42], [0.571, 7.324, 5.427], [4.574, 1.642, 6.245], [4.758, 7.742, 8.266], [1.628, -0.228, 14.634], [9.687, 1.508, 10.081], [6.111, 0.199, 9.601], [0.956, 9.248, 15.698], [0.358, 5.767, 5.866], [1.915, 1.569, 10.03], [0.956, 7.263, 11.793], [5.62, 6.753, 7.329], [9.351, 6.058, 8.392], [1.584, 5.646, 9.821], [8.917, 4.971, 9.465], [4.083, 9.208, 5.851], [4.034, 5.043, 10.129], [1.094, 5.694, 11.35], [9.804, 0.37, 7.085], [9.8, 7.356, 9.286], [4.896, 7.964, 5.127], [0.142, 5.61, 7.487], [4.504, 1.344, 7.85], [7.949, 8.965, 10.617], [5.511, 6.968, 12.388], [0.369, 1.413, 7.79], [4.37, 0.25, 5.427], [5.213, 4.085, 10.718], [9.456, 5.36, 5.131], [2.166, 4.839, 12.316], [3.315, 7.041, 8.432], [2.01, 8.187, 12.649], [6.858, 10.112, 10.92], [8.207, 6.273, 7.278], [3.06, 4.377, 6.186], [7.349, 2.369, 6.875], [9.873, 6.694, 18.903], [9.855, 4.551, 24.509], [6.358, 7.358, 24.564], [9.838, 1.54, 19.137], [1.108, 8.509, 24.133], [9.857, 9.801, 24.51], [8.105, 3.258, 24.138], [6.419, 5.748, 20.963], [1.107, 7.039, 22.743], [1.105, 4.514, 22.551], [2.855, 4.551, 24.505], [9.247, 2.847, 14.801], [9.734, 7.363, 17.034], [2.857, 0.675, 23.035], [6.187, 8.542, 20.087], [8.108, 8.508, 24.138], [6.353, 2.108, 24.565], [6.356, 0.672, 23.04], [1.106, 3.259, 24.133], [8.104, 1.787, 22.751], [0.855, 2.77, 19.679], [2.857, 5.925, 23.035], [7.943, 9.654, 20.45], [4.615, 9.764, 22.552], [3.994, 8.702, 18.425], [2.857, 7.361, 24.56], [4.612, 4.515, 22.553], [4.607, 3.259, 24.135], [2.821, 0.53, 20.885], [3.179, 3.412, 20.255], [1.257, 9.656, 20.455], [8.107, 7.038, 22.749], [6.978, 2.906, 16.7], [8.569, 5.067, 18.405], [8.105, 4.512, 22.555], [4.603, 9.815, 20.347], [8.62, 3.86, 16.583], [2.739, 7.105, 19.148], [4.609, 7.039, 22.747], [9.854, 0.673, 23.038], [2.898, 2.598, 17.327], [9.69, 7.452, 14.08], [0.888, 8.087, 19.282], [9.884, 5.474, 20.79], [8.106, 9.762, 22.555], [2.652, 1.838, 19.124], [6.356, 4.549, 24.512], [8.718, 2.653, 20.252], [1.166, 0.388, 18.85], [6.172, 3.579, 19.663], [1.105, 9.764, 22.551], [0.633, 7.272, 15.632], [9.86, 7.36, 24.561], [4.753, 4.751, 20.323], [4.61, 8.509, 24.136], [1.104, 1.788, 22.744], [1.288, 4.495, 20.482], [6.329, 0.368, 20.942], [9.862, 0.109, 20.844], [8.716, 7.935, 19.871], [6.358, 5.922, 23.039], [4.607, 1.789, 22.746], [9.856, 5.924, 23.037], [6.357, 9.799, 24.514], [2.858, 9.801, 24.504], [3.198, 0.003, 14.97], [2.854, 2.111, 24.559], [4.446, 0.799, 18.901], [7.926, 4.413, 20.316], [8.314, 0.086, 18.625], [9.857, 2.11, 24.562], [6.223, 7.252, 16.296], [9.862, 4.719, 13.582], [1.617, 3.847, 16.497], [8.589, -0.005, 16.62], [7.898, 7.433, 15.097], [8.059, 5.776, 12.139], [2.089, 3.026, 11.314], [7.814, 5.077, 15.116], [1.201, 5.595, 18.835], [6.394, 7.58, 18.32], [3.873, 5.858, 13.206], [6.585, 4.507, 13.622], [1.472, 9.634, 13.111], [9.731, 2.418, 17.393], [2.832, 5.864, 20.885], [5.792, 1.909, 17.885], [8.802, 8.017, 12.197], [7.569, 0.842, 11.686], [4.247, 6.656, 16.193], [2.995, 8.498, 20.659], [2.311, 6.902, 16.862], [10.318, 4.774, 11.547], [4.383, 5.924, 18.73], [3.628, 9.654, 16.71], [0.226, 5.1, 15.678]]}, "run_times": ["melt and quench of 2 cells with the learned potential PET-MAD, 64 runs (168 atoms): 2,185 to 7,542 s each on 4 vCPUs (AMD EPYC, Intel Xeon).", "r²SCAN relaxation, 117 runs (168 atoms): 182 to 1,627 s each on 16 vCPUs (AMD EPYC, Intel Xeon).", "HSE06 single point, 3 runs (168 atoms): 560 to 1,955 s each on 16 vCPUs (AMD EPYC, Intel Xeon)."]}